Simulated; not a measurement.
{"formula": "Tl2SrMnCl6", "space_group": "R-3", "property": "magnetic ground state among collinear orders", "method": {"name": "r²SCAN+U+rVV10 (U = 1.7 eV on Mn)", "program": "dft", "known_error": "On oxides and halides with a U in our tests, it told rightly whether a magnet has a net moment or is an antiferromagnet in 158 of 184, missed measured ordered moments by 0.3 μB on average, and gave an order to 10 of 11 that really have none. Its competing phases and elements may have used any of our builds. Put on one zero, their energies agreed within 0.13 meV per atom in nine of ten, but about one magnetic run in fifty ended in another state."}, "notes": ["The moments are spins alone, and a site's is that within a sphere whose radius is about 0.4 of its atom's shortest bond.", "The values with spin–orbit coupling rest on a further run, with no atom moved and the spins started along c. All the others leave it out.", "In our tests on five chlorides and bromides, the gap in r²SCAN with a U was up to 1.5 eV too narrow.", "With spin–orbit coupling a gap in r²SCAN+U+rVV10 is usually too narrow, so it needn't be nearer the real one than the gap without."], "caution": "Some of these results are doubtful; see the notes after them.", "structure": {"cell": {"a": 7.548, "c": 17.329}, "sites": [["Tl", "6c", 0, 0, 0.2658], ["Sr", "3a", 0, 0, 0], ["Mn", "3b", 0, 0, 0.5], ["Cl", "18f", 0.0299, 0.4347, 0.25]], "relaxed_in": "r²SCAN+U+rVV10 (U = 1.7 eV on Mn)", "starting_structure": "a calculated one from the Alexandria database"}, "values": {"magnetic_order": "antiferromagnetic", "kind_of_order_is_decided_in_this_method": true, "net_moment_μB_per_formula_unit": 0.0, "site_moments_μB": {"Mn": [4.49, -4.49]}, "with_spin_orbit": {"sizes_of_spin_moments_μB": {"Mn": 4.49}}, "without_it_on_the_same_k_points": {"sizes_of_spin_moments_μB": {"Mn": 4.49}}, "list_of_orders": [{"order": "the ground state's order (spins opposed in all of the Mn–Mn pairs at 7.24 Å)", "energy_meV_per_magnetic_atom": -0.6}, {"order": "spins opposed in 1/3 of the Mn–Mn pairs at 7.24 Å", "energy_meV_per_magnetic_atom": -0.5}, {"order": "spins opposed in 2/3 of the Mn–Mn pairs at 7.24 Å", "energy_meV_per_magnetic_atom": -0.3}, {"order": "parallel spins", "energy_meV_per_magnetic_atom": 0}]}, "ground_state": {"method": "r²SCAN+U+rVV10", "program": "dft", "energy_above_hull_meV_per_atom": 46}, "notes_on_the_results": {"notes": ["By their coarse meshes of k-points, the list's energies can be several meV off.", "Spins are opposed in all of the Mn–Mn pairs at 7.24 Å and in none at 7.55 Å. The spins form alternating (001) layers, 5.8 Å apart. With its spins parallel, the net moment is 5.00 μB per formula unit, which counts the spin outside the spheres too. The spins lie 7.2 Å or more apart and hardly couple, so they would be paramagnetic at all but the lowest temperatures.", "This is the lowest state found from four collinear starts. The list's distances and energies, per Mn, are from rougher runs with fewer k-points, on the structure relaxed from parallel spins. With the full k-points, and relaxed only where that promised a gain, this state lies 0.6 meV per Mn below parallel spins. Relaxing this order promised next to no gain, so its structure is the one to which the parallel start relaxed."]}}